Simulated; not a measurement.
{"formula": "Tl2CrUCl8", "space_group": "P-1", "property": "orbital make-up of the electronic states", "method": {"name": "r²SCAN+U+rVV10 (U = 1 eV on Cr), with Löwdin's projections of the states", "program": "our DFT code", "known_error": "In our tests on eleven compounds of Cr to Ni, VASP's U, which acts on other orbitals than our DFT code's, gave the d states 1 to 9 points more of the valence edge, in one made the lowest empty state another band's, and moved the d states' centre up by up to 0.4 eV and the anion's p down by up to 0.6 in the five where those were compared, while another choice of orbitals often changes a share by 10 to 60% of itself."}, "notes": ["Our DFT code projects the states on free atoms' orbitals, made orthogonal by Löwdin's method, and our own script averages over energy, so counts and shares are approximate.", "A shell's centre is the mean energy of the middle 80% of its filled states, over all its element's atoms, and its marks are the means around their 10% and 90% points. Its count includes its share of the bonds, so a formally empty shell has one too.", "Energies are from the valence-band top, and states are counted down to −12 eV, or −17 for Tl 6s, Tl 6p, Cr 3d, U 6d and Cl 3p. A shell may have gaps between its marks, so its centre is a mean and needn't be a level. Weight in a distant band can pull a mark far out, and the centre too.", "The U lowers the filled states of the shell that it acts on and raises the empty ones, so these figures depend on its size.", "In reality the 5f states of U are much changed by spin–orbit coupling and by correlation, which are left out, so their figures are only a rough guide.", "The shares of the highest filled and the lowest empty state are means over any states that are degenerate with them. Those within 0.3 eV can differ, since a flatter band nearby can outweigh that state.", "The rest of the states lies in shells that aren't named, such as most elements' outer s, or in no orbital, as between the atoms. Most metals' empty p shells aren't projected on, so their neighbours' counts and shares take in part of that weight.", "The d shell of U is wide enough to take in part of the neighbours' states, so its weight in the filled states can be too high.", "These states are calculated without spin–orbit coupling, which would split Tl 6p.", "The remaining notes are on the crystal's structure and ground state.", "A partly filled 5f shell has several states in r²SCAN, and a calculation can end in one that is up to 0.1 eV per atom above the lowest, with another gap and another ranking of the magnetic orders. In our tests against measurement, r²SCAN bound uranium's fluorides and chlorides too strongly, by 0.06 to 0.24 eV per atom, and most at its highest valences.", "The ground state's moments on uranium are the spins alone, without the orbital moments that spin–orbit coupling brings. The real moments on uranium, and their order, may be quite different, or they may vanish.", "r²SCAN puts the filled 5f levels of uranium too high and the empty ones too low, so the real gap may be much wider than r²SCAN's, as it was by 1.5 to 2 eV in our tests of three dioxides.", "r²SCAN+U+rVV10 can choose the wrong magnetic order, or give one to a crystal that really has none."], "caution": "The crystal's structure or ground state is in some doubt; see the notes after the results.", "structure": {"cell": {"a": 6.584, "b": 7.307, "c": 8.054, "alpha": 74.96, "beta": 71.6, "gamma": 75.06}, "sites": [["Tl", "2i", 0.3981, 0.3797, 0.8231], ["Cr", "1a", 0, 0, 0], ["U", "1b", 0, 0, 0.5], ["Cl", "2i", 0.1472, 0.6685, 0.0614], ["Cl", "2i", 0.1821, 0.6391, 0.5229], ["Cl", "2i", 0.2476, 0.0379, 0.6964], ["Cl", "2i", 0.275, 0.076, 0.1866]], "relaxed_in": "r²SCAN+U+rVV10 (U = 1 eV on Cr)", "starting_structure": "a calculated one from the Alexandria database"}, "values": {"filled_shells": {"Tl 6s": {"electrons_per_atom": 2.0, "centre_eV": -3.92, "lower_mark_eV": -5.6, "upper_mark_eV": -1.5}, "Tl 6p": {"electrons_per_atom": 0.7, "centre_eV": null, "lower_mark_eV": null, "upper_mark_eV": -2.2}, "Cr 3d": {"electrons_per_atom": 4.6, "centre_eV": -1.59, "lower_mark_eV": -4.1, "upper_mark_eV": -0.1}, "U 6d": {"electrons_per_atom": 2.1, "centre_eV": null, "lower_mark_eV": null, "upper_mark_eV": -3.0}, "U 5f": {"electrons_per_atom": 2.8, "centre_eV": -0.97, "lower_mark_eV": -3.3, "upper_mark_eV": -0.2}, "Cl 3p": {"electrons_per_atom": 5.4, "centre_eV": -3.23, "lower_mark_eV": -4.7, "upper_mark_eV": -1.9}}, "shares_within_0.3_eV_of_the_valence_band_top_percent": {"U 5f": 60, "Cr 3d": 26, "Cl 3p": 12, "the rest": 2}, "shares_within_0.3_eV_of_the_conduction_band_bottom_percent": {"U 5f": 89, "Cl 3p": 8, "Cr 3d": 1, "the rest": 1}, "shares_of_the_highest_filled_state_percent": {"Cr 3d": 72, "Cl 3p": 21, "U 5f": 1, "U 6d": 1, "the rest": 5}, "shares_of_the_lowest_empty_state_percent": {"U 5f": 91, "Cl 3p": 7, "Tl 6p": 1, "the rest": 1}, "other_spins_edge_below_the_valence_band_top_eV": 1.27, "other_spins_edge_above_the_conduction_band_bottom_eV": 0.95, "top_and_bottom_have_opposite_spins": false}, "ground_state": {"method": "r²SCAN+U+rVV10", "program": "our DFT code", "energy_above_hull_meV_per_atom": 58, "magnetic_order": "ferromagnetic", "kind_of_order_is_decided_in_this_method": false}, "notes_on_the_results": {"notes": ["Part of Tl 6p lies far down, among the s bands, which pull its lower mark down to −15.3 eV, and can pull its centre too, which comes out at −5.85 eV, so neither is given as a value.", "Part of U 6d lies far down, among the s bands, which pull its lower mark down to −15.7 eV, and can pull its centre too, which comes out at −6.27 eV, so neither is given as a value.", "The remaining notes are on the crystal's structure and ground state.", "The magnetic order is undecided, since the lowest states are too close to rank with confidence.", "The electrons with a U may settle in several states, and this is the lowest that a search found in this cell."]}, "run_times": {"this_property": ["Our DFT code, r²SCAN+U+rVV10 single point with density of states (12 atoms, 100 k-points, 576-point k-mesh for the density of states, spin-polarised): 1.9 min on 16 vCPUs (AMD EPYC)."]}}